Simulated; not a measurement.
{"formula": "Sr2MgMoN4", "space_group": "Pmmn", "property": "band gap", "method": {"name": "HSE06, without phonons or spin–orbit coupling, but for the values that name the coupling", "program": "dft", "known_error": "In our tests on 150 semiconductors to which it gave 1 to 4 eV, HSE06 missed the measured gap by 0.3 eV on average, and was up to about 1 eV too narrow in ionic ones."}, "notes": ["HSE06's band edges were sought on its k-mesh, at points where the ground state's bands lie at or near their edges, and where its own levels pointed to a narrower gap. So a place that symmetry doesn't fix is usually taken from those bands, and is only rough.", "Coordinates of k are in the reciprocal axes of the conventional cell."], "structure": {"origin_choice": 2, "cell": {"a": 5.918, "b": 7.101, "c": 6.148}, "sites": [["Sr", "4e", 0.25, 0.0017, 0.2366], ["Mg", "2a", 0.25, 0.25, 0.7862], ["Mo", "2b", 0.25, 0.75, 0.798], ["N", "4e", 0.25, 0.5228, 0.6441], ["N", "4f", 0.5048, 0.25, 0.0144]], "relaxed_in": "r²SCAN", "starting_structure": "a calculated one from the Alexandria database"}, "values": {"band_gap_eV": 2.58, "gap_type": "indirect", "valence_top_at": "Γ", "conduction_bottom_at": "near k = (0, 0, 0.27)", "least_direct_gap_eV": 2.64, "least_direct_gap_at": "near k = (0, 0, 0.23)", "band_gap_with_spin_orbit_eV": 2.58}, "ground_state": {"method": "r²SCAN", "program": "dft", "energy_above_hull_meV_per_atom": 40, "band_gap_eV": 1.97, "magnetic_order": "none"}, "notes_on_the_results": {"notes": ["At their nearest, the two edges' k-points lie 0.28 Å⁻¹ apart.", "Spin–orbit coupling doesn't change the gap in r²SCAN on this structure, and so is taken not to change HSE06's.", "The remaining notes are on the crystal's structure and ground state.", "The crystal's relaxation began in space group Pmn2_1 with 16 atoms in the primitive cell, and ended within 0.03 Å of the higher symmetry of space group Pmmn."]}, "run_times": {"this_property": ["HSE06 single point with band energies (16 atoms, 32 k-points, bands at 2 k-points): 24 s on 16 vCPUs (AMD EPYC).", "r²SCAN+SOC single point with band energies (16 atoms, 36 k-points, with a search for the band edges over many further k-points): 20 s on 16 vCPUs (AMD EPYC).", "Together these used 12 vCPU-minutes.", "Of these, the runs added for a study of the band edges with spin–orbit coupling (methods run: r²SCAN+SOC) used 5.3 vCPU-minutes.", "A calculation may also rest on runs that weren't added for it."]}}